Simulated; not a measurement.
{"formula": "NpIr2B2C", "space_group": "I4/mmm", "property": "plasma frequency and Fermi velocity", "method": {"name": "r²SCAN", "program": "The DFT code and BoltzTraP2 26.3.1", "known_error": "In our tests on 28 metals, its plasma frequencies missed the measured ones by 13% in the median and were mostly too high, most of all in the magnets Fe and FeSn, at 1.7 and 2.6 times the measured."}, "notes": ["BoltzTraP2 interpolated the bands from 814 irreducible k-points. The sums over the Fermi surface are at 300 K, without spin–orbit coupling. The plasma frequency is Drude's, unscreened. All electrons are taken to have one mean free path λ, which isn't calculated. Correlations that make electrons heavier are left out.", "In reality an actinide's 5f bands are much changed by spin–orbit coupling and by correlation, which are left out, so these figures are only a rough guide wherever those bands reach the Fermi level.", "These are the figures of the magnetic order that is given, and can change much with that order.", "The remaining notes are on the crystal's structure and ground state.", "A partly filled 5f shell has several states in r²SCAN, and a calculation can end in one that is up to 0.1 eV per atom above the lowest, with another gap and another ranking of the magnetic orders. In our tests, r²SCAN's volumes for metals with moments on uranium, plutonium or americium ran from 6% too small to 15% too large.", "The ground state's moments on neptunium are the spins alone, without the orbital moments that spin–orbit coupling brings. The real moments on neptunium, and their order, may be quite different, and in many such metals they vanish.", "DFT can miss strong correlation in the 5f bands of neptunium, so the real states at the Fermi level may be quite different.", "r²SCAN can give a metal moments that are too large, or that the real one lacks, and can choose the wrong order."], "caution": "The crystal's structure or ground state is in some doubt; see the notes after the results.", "values": {"plasma_frequency_eV": 4.35, "rms_fermi_velocity_1e5_m_per_s": 4.98, "resistivity_times_mean_free_path_1e-16_ohm_m2": 13.9, "lowest_plasma_frequency_eV": 3.9, "highest_plasma_frequency_eV": 4.56, "resistivity_times_mean_free_path_along_best_axis_1e-16_ohm_m2": 13.2, "resistivity_times_mean_free_path_along_worst_axis_1e-16_ohm_m2": 15.5, "spin_polarisation_of_current_percent": 4}, "structure": {"cell": {"a": 3.823, "c": 10.383}, "sites": [["Np", "2a", 0, 0, 0], ["Ir", "4d", 0, 0.5, 0.25], ["B", "4e", 0, 0, 0.3539], ["C", "2b", 0, 0, 0.5]], "relaxed_in": "r²SCAN", "starting_structure": "a calculated one from the Alexandria database"}, "ground_state": {"method": "r²SCAN", "program": "dft", "energy_above_hull_meV_per_atom": 0, "magnetic_order": "ferromagnetic", "kind_of_order_is_decided_in_this_method": false}, "notes_on_the_results": {"notes": ["The plasma frequency is 4.56 eV in the ab plane and 3.90 along c, with a root mean square of 4.35.", "The resistivity times λ is 13.2 × 10⁻¹⁶ Ω m² in the ab plane and 15.5 along c, with a harmonic mean of 13.9.", "The mean plasma frequency is 3.14 eV for the majority spin and 3.00 eV for the minority spin, which add in squares. In these sums the two spins have 0.26 and 0.11 states per eV and atom, with root-mean-square velocities of 4.26 and 6.43 × 10⁵ m/s. With one relaxation time, the current's spin polarisation is 4%, in favour of the majority spin.", "The remaining notes are on the crystal's structure and ground state.", "The magnetic order is undecided, since an order that lay near or below parallel spins in rougher runs has no final run on this structure.", "A distortion to a lower symmetry strains the crystal by up to 0.3%, which is averaged out in the structure that is given."]}, "run_times": {"this_property": ["r²SCAN single point with band energies, 3 runs (6 atoms, 1,125 k-points, spin-polarised): from 3.5 min (bands at 320 k-points) to 3.8 min (bands at 814 k-points) on 16 vCPUs (Intel Xeon), summing to 11 min.", "BoltzTraP2, band interpolation and Boltzmann transport, 2 runs (6 atoms, 11 bands): 11 s (266 irreducible k-points) and 14 s (814 irreducible k-points) on 4 vCPUs (Intel Xeon).", "Together these used 3.0 vCPU-hours."]}}